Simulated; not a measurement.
{"formula": "Ba3Au2Ga4", "space_group": "C2/m", "property": "Mössbauer parameters", "of": {"nucleus": "197Au"}, "method": {"name": "r²SCAN", "program": "dft", "known_error": "Those of linear gold(I) were 11 to 38% too small, and those of square-planar gold(III) up to 1.9 mm/s off, most of all where the measured one is near zero."}, "notes": ["Spin–orbit coupling is left out, which can move the gradients at and beside Au. In our tests it moved some heavy elements' by next to nothing, and Bi's in Bi₂Se₃ by over half.", "The line was fitted to shifts from −1.47 to +2.45 mm/s, so one outside that range may be further off."], "values": {"sites": {"Au": {"isomer_shift_mm_per_s": null, "quadrupole_splitting_mm_per_s": 3.65, "Vzz_1e21_V_per_m2": 33.7, "asymmetry": 0.36, "Vzz_axis": "at 90° to its shortest bond (to Ga)"}}}, "structure": {"cell": {"a": 12.605, "b": 4.405, "c": 9.34, "beta": 95.91}, "sites": [["Ba", "2a", 0, 0, 0], ["Ba", "4i", 0.3254, 0, 0.3313], ["Au", "4i", 0.3914, 0, 0.7266], ["Ga", "4i", 0.0501, 0, 0.3917], ["Ga", "4i", 0.2773, 0, 0.9493]], "relaxed_in": "r²SCAN", "starting_structure": "a calculated one from the Alexandria database"}, "ground_state": {"method": "r²SCAN", "program": "dft", "energy_above_hull_meV_per_atom": 52, "magnetic_order": "none"}, "notes_on_the_results": {"notes": ["The parameters are for atoms at rest. Velocities are for the γ ray of 77.3 keV. The splitting has the sign of eQVzz, for the ground level's tabulated quadrupole moment Q of +547 mb (Stone, IAEA, INDC(NDS)-0833, 2021).", "At Au the isomer shift comes out as +5.24 mm/s.", "By Löwdin's projections in the DFT code, Au's d orbitals hold 9.62 electrons, and dxy + dx²−y² − (dxz + dyz)/2 − dz² is −0.06, with z along the axis of Vzz. These counts move charge from anions to cations, so they compare only between sites with like neighbours, and to about 0.03 electron. A positive imbalance makes Vzz more positive, but uneven p orbitals, which aren't counted, often outweigh it.", "The isomer shift is against a source in Pt, from the density at the nucleus by a straight line that is fitted to the measured shifts of 12 sites. It misses those by nearly a fifth of their range, so the shift isn't given as a value."]}, "run_times": {"this_property": ["r²SCAN single point with electric field gradients (9 atoms, 1,764 k-points): 32 s on 16 vCPUs (Intel Xeon).", "r²SCAN single point with electric field gradients on a coarser k-mesh as a check (9 atoms, 750 k-points): 2.2 min on 4 vCPUs (Intel Xeon).", "r²SCAN single point (9 atoms, 384 k-points): 34 s on 16 vCPUs (Intel Xeon).", "Together these used 26 vCPU-minutes."]}}